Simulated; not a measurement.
{"formula": "YMgB14", "space_group": "Imma", "property": "Bader charges", "method": {"name": "r²SCAN, with Bader's analysis of the density", "program": "our DFT code", "known_error": "In our tests on over 100 crystals, our DFT code's and VASP's mean charges of an element differed by 0.01 e in the median, and by about 0.3 e at most, in perchlorates, where our DFT code's match a calculation with all the electrons."}, "notes": ["Sites are numbered by element in the order of the structure's list, and are given only where an element's atoms differ by 0.05 e or more.", "A Bader charge is not an oxidation state: in a salt it's usually smaller, and in an alloy it also counts how the atoms share the space.", "Our own script averages the atoms' charges, and gives any maximum of the density on a bond between two like atoms of a non-metal or metalloid to those atoms.", "Electrons between the atoms, as in an electride, count as an atom's unless the density has a maximum there."], "values": {"mean_charges_e": {"Y": 1.74, "Mg": 1.68, "B": -0.24}, "charges_of_unlike_sites_e": {"B1": -0.33, "B2": -0.53, "B3": -0.12, "B4": -0.21, "B5": -0.15}, "mean_basin_volumes_Å3": {"Y": 13.8, "Mg": 4.4, "B": 8.0}}, "structure": {"cell": {"a": 5.928, "b": 10.625, "c": 8.242}, "sites": [["Y", "4e", 0, 0.25, 0.6417], ["Mg", "4c", 0.25, 0.25, 0.25], ["B", "8h", 0, 0.0842, 0.1704], ["B", "8h", 0, 0.1363, 0.3753], ["B", "8h", 0, 0.1668, 0.9698], ["B", "16j", 0.1593, 0.061, 0.839], ["B", "16j", 0.248, 0.0769, 0.0466]], "relaxed_in": "r²SCAN", "starting_structure": "a calculated one from the Alexandria database"}, "ground_state": {"method": "r²SCAN", "program": "our DFT code", "energy_above_hull_meV_per_atom": 41, "magnetic_order": "none"}, "notes_on_the_results": {"notes": ["The remaining notes are on the crystal's structure and ground state.", "The ground state's Fermi level lies about 1.6 eV above a gap of about 0.6 eV, with 2 electrons between them for every 32 atoms."]}, "run_times": {"this_property": ["Our DFT code, r²SCAN single point with Bader charges (32 atoms, 360 k-points): 21 s on 16 vCPUs (AMD EPYC)."]}}